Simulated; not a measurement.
{"formula": "Au2SnBi", "space_group": "Pmmn", "property": "plasma frequency and Fermi velocity", "method": {"name": "r²SCAN+rVV10", "program": "The DFT code and BoltzTraP2 26.3.1", "known_error": "In our tests on 28 metals, its plasma frequencies missed the measured ones by 13% in the median and were mostly too high, most of all in the magnets Fe and FeSn, at 1.7 and 2.6 times the measured."}, "notes": ["BoltzTraP2 interpolated the bands from 3267 irreducible k-points. The sums over the Fermi surface are at 300 K, without spin–orbit coupling. The plasma frequency is Drude's, unscreened. All electrons are taken to have one mean free path λ, which isn't calculated. Correlations that make electrons heavier are left out."], "values": {"plasma_frequency_eV": 6.5, "rms_fermi_velocity_1e5_m_per_s": 10.3, "resistivity_times_mean_free_path_1e-16_ohm_m2": 12.6, "lowest_plasma_frequency_eV": 6.29, "highest_plasma_frequency_eV": 6.81, "resistivity_times_mean_free_path_along_best_axis_1e-16_ohm_m2": 11.5, "resistivity_times_mean_free_path_along_worst_axis_1e-16_ohm_m2": 13.5}, "structure": {"origin_choice": 2, "cell": {"a": 4.388, "b": 5.561, "c": 7.837}, "sites": [["Au", "4e", 0.25, 0.5002, 0.2307], ["Sn", "2a", 0.25, 0.25, 0.9159], ["Bi", "2b", 0.25, 0.75, 0.5782]], "relaxed_in": "r²SCAN+rVV10", "starting_structure": "a calculated one from the Alexandria database"}, "ground_state": {"method": "r²SCAN+rVV10", "program": "dft", "energy_above_hull_meV_per_atom": 0, "magnetic_order": "none"}, "notes_on_the_results": {"notes": ["The plasma frequency is 6.81 eV along a, 6.38 along c and 6.29 along b, with a root mean square of 6.50. On their own k-mesh, these sums have 0.37 states per eV and atom at the Fermi level.", "The resistivity times λ is 11.5 × 10⁻¹⁶ Ω m² along a, 13.0 along b and 13.5 along c, with a harmonic mean of 12.6."]}, "run_times": {"this_property": ["r²SCAN+rVV10 single point with band energies, 11 runs (8 atoms, 240 k-points): from 10 s (bands at 80 k-points) to 33 s (bands at 1,221 k-points) on 16 vCPUs (AMD EPYC), summing to 3.6 min.", "BoltzTraP2, band interpolation and Boltzmann transport, 4 runs (8 atoms, 6 bands): from 9 s (80 irreducible k-points) to 19 s (1,221 irreducible k-points) on 4 vCPUs (AMD EPYC), summing to 53 s.", "BoltzTraP2, band interpolation and Boltzmann transport (8 atoms, 6 bands, 3,267 irreducible k-points): 42 s on 32 vCPUs (AMD EPYC).", "Together these used 84 vCPU-minutes."]}}